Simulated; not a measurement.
{"formula": "HoRh2B2C", "space_group": "I4/mmm", "property": "orbital make-up of the electronic states", "method": {"name": "r²SCAN, with Löwdin's projections of the states", "program": "our DFT code", "known_error": "In our tests on 61 crystals, our DFT code and VASP agreed within 0.05 eV on a centre and 1 point on a share nine times in ten, but another choice of orbitals often changes a share by 10 to 60% of itself, and typically moves a centre by 0.1 eV, or by 0.3 for an early metal's d and 0.7 for a metal's p."}, "notes": ["Our DFT code projects the states on free atoms' orbitals, made orthogonal by Löwdin's method, and our own script averages over energy, so counts and shares are approximate.", "A shell's centre is the mean energy of the middle 80% of its filled states, over all its element's atoms, and its marks are the means around their 10% and 90% points. Its count includes its share of the bonds, so a formally empty shell has one too.", "Energies are from the Fermi level, and states are counted down to −12 eV, or −17 for Ho 5d, B 2p and C 2p. A shell may have gaps between its marks, so its centre is a mean and needn't be a level. Weight in a distant band can pull a mark far out, and the centre too.", "Densities of states are of both spins, and are converged to about 5%, except beside narrow peaks and in dips. Those at the Fermi level are averaged over about 0.1 eV, so beside a steep edge they take in its tail.", "The rest of the states lies in shells that aren't named, such as most elements' outer s, or in no orbital, as between the atoms. Most metals' empty p shells aren't projected on, so their neighbours' counts and shares take in part of that weight.", "The d shell of Ho is wide enough to take in part of the neighbours' states, so its weight in the filled states and at the Fermi level can be too high.", "The remaining notes are on the crystal's structure and ground state.", "Ho is calculated as trivalent, with its 4f electrons held in the core, so their moment and levels are left out. Its PAW file is pslibrary's, regenerated with an added f projector that was set by agreement with VASP."], "structure": {"cell": {"a": 3.755, "c": 10.338}, "sites": [["Ho", "2a", 0, 0, 0], ["Rh", "4d", 0, 0.5, 0.25], ["B", "4e", 0, 0, 0.3557], ["C", "2b", 0, 0, 0.5]], "relaxed_in": "r²SCAN", "starting_structure": "a calculated one from the Materials Project"}, "values": {"filled_shells": {"Ho 5d": {"electrons_per_atom": 1.7, "centre_eV": -3.3, "lower_mark_eV": -10.0, "upper_mark_eV": -0.6}, "Rh 4d": {"electrons_per_atom": 8.2, "centre_eV": -2.73, "lower_mark_eV": -5.6, "upper_mark_eV": -0.7}, "B 2p": {"electrons_per_atom": 2.4, "centre_eV": -4.62, "lower_mark_eV": -8.6, "upper_mark_eV": -1.7}, "C 2p": {"electrons_per_atom": 3.4, "centre_eV": -4.36, "lower_mark_eV": -9.2, "upper_mark_eV": -0.7}}, "states_at_the_fermi_level_per_eV_per_atom": 0.33, "mean_states_per_eV_per_atom_in_ranges_from_the_fermi_level": {"−1.5 to 0 eV": 0.78, "−0.3 to 0 eV": 0.38, "0 to 0.3 eV": 0.25, "0 to 1.5 eV": 0.18}, "shares_at_the_fermi_level_percent": {"Rh 4d": 53, "B 2p": 15, "C 2p": 14, "Ho 5d": 12, "the rest": 7}, "states_at_the_fermi_level_per_eV_per_atom_of_its_element": {"Ho 5d": 0.24, "Rh 4d": 0.52, "B 2p": 0.14, "C 2p": 0.28}}, "ground_state": {"method": "r²SCAN", "program": "our DFT code", "energy_above_hull_meV_per_atom": 3, "magnetic_order_without_4f_moments": "none"}, "notes_on_the_results": {"notes": ["Within 1.5 eV of the Fermi level the density of states, per eV and atom and averaged over about 0.1 eV, is highest (1.12) at −1.40 eV. It stays above half of that from −1.93 to −0.43 eV, which reaches beyond those 1.5 eV. Within 1.5 eV of the Fermi level it is lowest (0.14) at +1.15 eV."]}, "run_times": {"this_property": ["Our DFT code, r²SCAN single point with density of states (6 atoms, 10×10×10 k-mesh, 19×19×19 k-mesh for the density of states): 12 s on 16 vCPUs (AMD EPYC)."]}}